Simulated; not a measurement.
{"formula": "Au8Zn", "space_group": "I4/mmm", "property": "relaxed structure and formation energy", "method": {"name": "r²SCAN", "program": "dft", "known_error": "On alloys and other crystals with few anions or none in our tests, it missed measured formation enthalpies by 0.05 eV per atom and volumes by 1.5% on average. Its competing phases and elements may have used any of our builds. Put on one zero, their energies agreed within 0.13 meV per atom in nine of ten, but about one magnetic run in fifty ended in another state."}, "notes": ["A learned potential took the relaxation's first steps, and DFT finished it. No distortion of lower symmetry was looked for, except any that an order of spins or orbitals brings, so the crystal may be unstable against one.", "The values with spin–orbit coupling rest on a further run, with no atom moved. All the others leave it out.", "The hull is built from a list of measured and predicted phases of these elements, in the same method. Most of those were relaxed by a learned potential and then loosely by DFT, which in a few left the potential's cell as it was.", "In our tests the cohesive energies of 22 transition metals missed by 0.4 eV per atom on average, and a compound carries its elements' errors in proportion.", "The states at the Fermi level are averaged over about 0.1 eV.", "A label such as Au1 counts that element's sites, in the structure's order.", "The formation energy is relative to fcc Au and hcp Zn."], "values": {"formation_energy_eV_per_atom": -0.059, "energy_above_hull_meV_per_atom": 8, "cohesive_energy_eV_per_atom": 3.26, "band_gap_eV": 0.0, "states_at_fermi_level_per_eV_per_atom": 0.31, "unenhanced_sommerfeld_coefficient_mJ_per_K2_per_mol_of_atoms": 0.73, "density_g_per_cm3": 17.64, "volume_Å3_per_atom": 17.16, "magnetic_order": "none", "formation_energy_with_spin_orbit_eV_per_atom": -0.061, "band_gap_with_spin_orbit_eV": 0.0, "states_at_fermi_level_with_spin_orbit_per_eV_per_atom": 0.33, "dimensions_of_bonding": 3, "is_polar": false, "nearest_neighbours_Å": {"Au–Zn": 2.83, "Au–Au": 2.84}, "neighbours": {"Au1": "2 Zn at 2.83 Å and 10 Au at 2.84 to 2.98 Å [cuboctahedron]", "Au2": "11 Au at 2.86 to 2.99 Å and 1 Zn at 2.91 Å [cuboctahedron]", "Zn": "12 Au (8 at 2.83 and 4 at 2.91 Å) [cuboctahedron]"}, "shortest_distances_of_other_pairs_Å": {"Zn–Zn": 3.99}, "lowest_mixture_of_other_formulas": [{"formula": "Au", "share_of_atoms": 0.556}, {"formula": "Au3Zn", "space_group": "Cmce", "share_of_atoms": 0.444, "formation_energy_eV_per_atom": -0.149, "structure_is_from": "the Materials Project"}], "energy_above_that_mixture_meV_per_atom": 8}, "structure": {"cell": {"a": 8.802, "c": 3.988}, "sites": [["Au", "8h", 0.3384, 0.3384, 0], ["Au", "8i", 0.3302, 0, 0], ["Zn", "2a", 0, 0, 0]], "relaxed_in": "r²SCAN", "before_relaxation": {"source": "a guess, made by putting other elements into a known structure and scaling its cell", "space_group": "I4/mmm", "cell": {"a": 8.746, "c": 4.081}, "sites": [["Au", "8h", 0.3359, 0.3359, 0], ["Au", "8i", 0.3314, 0, 0], ["Zn", "2a", 0, 0, 0]]}}, "notes_on_the_results": {"notes": ["Another structure of this formula, one from Alexandria in space group C2/m, lies 3 meV per atom above the crystal, which counts as a tie, and has nearly the same volume.", "No lower state came from starting with parallel spins."]}, "run_times": {"relaxation_and_ground_state": ["The learned potential PET-MAD, first guess at the structure, which DFT may not use (9 atoms): 8 s on 4 vCPUs (AMD EPYC).", "r²SCAN single point, 5 runs (9 atoms): from 14 s (192 k-points, light settings) to 22 s (192 k-points, spin-polarised, light settings) on 4 vCPUs (Intel Xeon), summing to 95 s.", "r²SCAN relaxation, 2 runs (9 atoms): 9 s (320 k-points, 5 steps) and 14 s (648 k-points, 6 steps) on 16 vCPUs (Intel Xeon).", "r²SCAN single point with band energies (9 atoms, 320 k-points, bands at 150 k-points): 12 s on 16 vCPUs (Intel Xeon).", "r²SCAN single point with density of states (9 atoms, 192 k-points, 1,536-point k-mesh for the density of states): 22 s on 4 vCPUs (Intel Xeon).", "r²SCAN+SOC single point with density of states (9 atoms, 192 k-points, 1,536-point k-mesh for the density of states): 39 s on 16 vCPUs (Intel Xeon).", "Together these used 28 vCPU-minutes."]}}